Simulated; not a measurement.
{"formula": "Ni2GeSe3", "space_group": "P-3m1", "property": "band gap", "method": {"name": "HSE06, without phonons or spin–orbit coupling", "program": "dft", "known_error": "In our tests HSE06 left no gap in two magnets that are measured to have one of about 1 eV or more."}, "notes": ["The calculation keeps the crystal's symmetry, so it could miss a gap that needs orbitals or charges to order, or atoms to pair.", "The remaining notes are on the crystal's structure and ground state.", "Without a U, r²SCAN+rVV10 can turn an insulating sulfide or selenide with moments into a metal, as r²SCAN did GaV₄S₈ in our tests, though most such metals had no gap in HSE06 either.", "r²SCAN+rVV10 can give a metal moments that are too large, or that the real one lacks, and can choose the wrong order."], "caution": "The crystal's structure or ground state is in some doubt; see the notes after the results.", "structure": {"cell": {"a": 7.07, "c": 4.847}, "sites": [["Ni", "1a", 0, 0, 0], ["Ni", "3e", 0.5, 0, 0], ["Ge", "2d", "1/3", "2/3", 0.3192], ["Se", "6i", 0.1752, 0.8248, 0.7483]], "relaxed_in": "r²SCAN+rVV10", "starting_structure": "a calculated one from the Alexandria database"}, "values": {"band_gap_eV": 0.0}, "ground_state": {"method": "r²SCAN+rVV10", "program": "dft", "energy_above_hull_meV_per_atom": 86, "band_gap_eV": 0.0, "magnetic_order": "antiferromagnetic"}, "notes_on_the_results": {"notes": ["The remaining notes are on the crystal's structure and ground state.", "A non-collinear magnetic order, of which none was calculated, is likely to be lower."]}, "run_times": {"this_property": ["HSE06 single point with band energies (24 atoms, 36 k-points, bands at 14 k-points, spin-polarised): 3.3 min on 32 vCPUs (Intel Xeon).", "PBEsol+U single point, 6 runs (24 atoms, 6 k-points, spin-polarised): 8 to 10 s each on 4 vCPUs (AMD EPYC), summing to 54 s.", "PBEsol+U search for the lowest filling of the orbitals (24 atoms, 6 k-points, spin-polarised, light settings): 37 s on 4 vCPUs (AMD EPYC).", "HSE06 single point with band energies (24 atoms, 36 k-points, bands at 14 k-points, spin-polarised): 15 min on 32 vCPUs (AMD EPYC).", "Together these used 10 vCPU-hours."]}}